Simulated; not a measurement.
{"material": "amorphous SiO₂/largely crystalline HfO₂ with an oxide layer of 50% Li and 50% Sr", "family": "dipole layers between amorphous silica and largely crystalline hafnia", "design": {"dopant": "Sr", "codopant": "Li", "share": 50}, "added_cations_1e14_per_cm2": {"Li": 3.63, "Sr": 3.63}, "method": "Learned potentials made this structure. NEP89 quenched the two films, and PET-MAD relaxed them, and then, with every mass set to 25 u, melted the middle of the stack at 5000 K, held it at 3200 K for 4.5 ps, cooled it to 1400 K in 9 ps and then to 100 K, and relaxed it. r²SCAN at 500 eV (PAW, Γ point, dipole correction) then relaxed it for up to 12 steps, towards 0.12 eV/Å. Atoms tagged 0 stayed where the potentials put them, and those tagged 2 moved as one body. The undoped stacks' and crystalline oxides' values were calculated beforehand in the DFT code, with the same PAW files. A threshold shift is the vacuum step of a blank, which is the same stack with a layer of HfO₂, less this stack's.", "check_against_measurements": "This method missed its check: for six elements, differences between mean shifts were 0.32 V off, where 0.25 was allowed and predicting no change gives 0.44. That supports a large change's direction, and not its size. The other quantities are unchecked. No measured shift was compared for Li. Measured with Sr alone, in other stacks: the most negative of five caps of unknown dose (Kirsch et al., Applied Physics Letters, 2008), whose shifts were 0.25 to 0.6 V in size (Sivasubramani et al., VLSI Symposium 2007).", "limits": "There is no silicon channel, gate metal or fixed charge, and the layer was put at the interface by hand. The potentials have no explicit long-range electrostatics. PET-MAD's energies favour large dipoles more than r²SCAN's do, so it probably exaggerates differences between layers. The slab's free faces can set its gap. The melt's height is fixed by an assumed volume for each oxide, which the added thickness mostly repeats.", "note": "This is one small glass. Its step scatters from glass to glass by 0.6 to 1.2 V, depending on the layer, so only the mean of many is a prediction. A state's shares are as the DFT code divides it among the atoms, and another division would give other shares.", "zero_of_the_shifts": "The blank only adds HfO₂ to HfO₂, which should shift nothing, yet its vacuum step lies 0.26 ± 0.05 V from that of the stack with no layer, for an unknown cause. So the zero of these shifts is unsure by about that much, and those from the blank were mostly more negative than the measured ones.", "threshold_shift_of_all_cells_V": {"mean": -0.884, "standard_error": 0.082, "cells": 128, "mean_from_the_stack_with_no_layer": -0.619}, "r2SCAN": {"vacuum_step_hafnia_less_silica_eV": 0.795, "slab_gap_eV": 3.44, "highest_filled_state_shares": {"O": 0.95, "Si": 0.0, "Hf": 0.05, "Li": 0.0, "Sr": 0.0}, "lowest_empty_state_shares": {"O": 0.67, "Si": 0.22, "Hf": 0.01, "Li": 0.05, "Sr": 0.05}, "threshold_shift_V": -2.421, "largest_force_left_eV_per_angstrom": 0.044, "dopants": {"Li": {"effective_coordination_number": 3.01, "oxygen_bond_angstrom": 1.873, "share_of_its_oxygens_on_Si": 0.83, "share_of_its_oxygens_on_Hf": 0.33}, "Sr": {"effective_coordination_number": 5.26, "oxygen_bond_angstrom": 2.504, "share_of_its_oxygens_on_Si": 0.55, "share_of_its_oxygens_on_Hf": 0.55}}, "Si_O_Si_bridges": 44, "oxygens_on_one_Si": 8, "O_O_bonds": 0}, "structure_from_the_learned_potentials": {"cell_angstrom": [10.5, 10.5, 28.0], "elements": "O Si O O O O O O O O O O O Si Si Si O O Si Si O O O O Si Si O Si Si O Si O Si O O O O Si O Si Si O O O Si O O O O O Si O O O O O O O Si O Si O Si O O Si Si Si Si O O O O Hf O O O Hf O O O Hf O O Hf O O Hf Hf O O Hf O O O O Hf O O O O Hf Hf O Hf O Hf Hf O Hf O O O Hf O O Hf O O Hf O O O Hf Hf O Hf O O O O Hf Hf O O Hf O O O O O Hf O O O Li O Li Sr O O Li Sr O Sr O Li Sr", "tags": "10011000111011110011001000001110011011000111110101101001111000011100110012112122211122112221111112212122222121121222112122112111221221122111222111111111111111", "positions_angstrom": [[8.133, 7.755, 12.453], [8.002, 7.991, 6.07], [7.133, 3.147, 7.441], [7.829, 6.547, 9.488], [0.225, 8.025, 12.447], [8.863, 3.274, 5.533], [6.727, 7.056, 5.683], [1.797, 2.548, 8.52], [0.962, 10.203, 14.042], [4.536, 4.421, 12.351], [2.605, 5.773, 11.159], [3.029, 1.208, 6.606], [9.385, 10.174, 12.175], [4.106, 8.281, 13.768], [0.527, 3.54, 12.044], [2.984, 4.939, 12.567], [7.755, 9.486, 5.408], [6.931, 1.698, 5.184], [4.987, 2.991, 13.062], [4.991, 0.166, 12.141], [6.109, 5.636, 7.816], [7.339, 0.576, 7.544], [0.291, 3.477, 10.396], [2.779, 5.827, 8.421], [5.842, 5.8, 6.229], [6.678, 1.872, 8.311], [9.803, 2.257, 7.989], [6.895, 0.259, 5.986], [4.453, 8.977, 9.525], [0.698, 7.791, 15.047], [1.139, 8.661, 13.74], [10.271, 7.116, 8.201], [10.006, 3.238, 6.67], [8.681, 2.024, 11.472], [4.298, 1.632, 12.396], [5.298, 10.439, 5.988], [5.034, 5.921, 10.074], [7.112, 1.907, 11.427], [10.113, 4.796, 7.116], [2.876, 5.554, 6.822], [8.895, 7.682, 8.859], [6.779, 2.158, 9.877], [10.326, 4.826, 12.634], [4.482, 9.994, 10.772], [9.292, 8.565, 11.794], [2.13, 3.566, 12.411], [8.03, 8.326, 7.654], [6.536, 2.971, 12.508], [1.516, 6.285, 6.237], [5.146, 7.241, 13.119], [9.95, 1.036, 11.551], [4.183, 9.732, 8.153], [6.581, 0.454, 11.925], [0.881, 2.665, 6.021], [4.234, 6.1, 6.098], [9.358, 8.542, 10.146], [4.622, 3.082, 14.592], [3.287, 7.908, 9.847], [3.408, 6.302, 9.844], [3.01, 3.944, 6.628], [10.464, 6.344, 6.777], [6.355, 4.455, 5.414], [4.367, 0.51, 7.191], [2.792, 5.661, 13.934], [0.173, 0.923, 10.099], [6.245, 6.577, 9.122], [2.219, 2.569, 6.94], [7.271, 3.165, 5.828], [0.373, 2.318, 9.252], [5.822, 8.146, 9.228], [9.401, 7.14, 5.771], [5.075, 1.674, 8.094], [7.535, 9.773, 18.821], [9.233, 9.94, 22.388], [3.992, 9.814, 18.904], [2.547, 1.639, 17.038], [5.732, 8.476, 20.995], [9.249, 5.665, 18.663], [2.233, 0.699, 20.808], [2.233, 3.224, 20.997], [7.483, 0.733, 22.764], [7.455, 8.211, 17.195], [4.015, 4.524, 18.949], [9.371, 6.932, 17.109], [7.482, 7.358, 21.285], [3.981, 5.984, 22.756], [5.739, 9.43, 17.106], [4.046, 3.009, 17.554], [2.233, 9.941, 22.39], [3.984, 8.792, 22.816], [9.231, 0.694, 20.805], [5.786, 0.33, 18.665], [5.789, 1.763, 17.234], [9.145, 4.225, 17.057], [8.971, 1.68, 17.14], [7.493, 7.056, 19.027], [7.459, 3.056, 17.632], [3.983, 0.734, 22.76], [2.233, 8.474, 20.997], [5.614, 6.913, 17.198], [5.733, 5.95, 20.803], [2.235, 5.607, 18.69], [3.982, 2.109, 21.289], [9.232, 3.219, 21.0], [5.733, 4.693, 22.385], [7.48, 3.544, 22.815], [3.981, 7.36, 21.286], [0.47, 3.076, 17.275], [7.482, 8.792, 22.811], [3.986, 8.327, 17.443], [3.979, 1.841, 19.179], [0.484, 3.541, 22.815], [7.49, 4.521, 19.014], [5.734, 9.942, 22.388], [9.234, 8.471, 20.997], [0.48, 5.982, 22.765], [9.223, 0.348, 18.65], [3.969, 7.086, 19.152], [9.236, 5.943, 20.804], [2.243, 0.397, 18.619], [2.227, 5.948, 20.806], [3.983, 3.543, 22.814], [0.469, 4.579, 18.836], [0.514, 8.284, 17.411], [0.482, 7.354, 21.29], [2.237, 6.92, 17.187], [5.744, 5.666, 18.732], [3.934, 7.963, 15.331], [0.483, 8.79, 22.816], [7.482, 5.985, 22.756], [9.29, 9.492, 16.925], [2.232, 4.692, 22.388], [7.482, 2.106, 21.29], [0.487, 7.105, 19.132], [5.776, 4.257, 17.095], [0.483, 2.106, 21.289], [5.732, 3.226, 20.994], [2.228, 9.45, 17.109], [7.435, 7.607, 15.312], [0.465, 9.772, 18.86], [5.735, 0.7, 20.808], [9.233, 4.691, 22.388], [0.48, 0.731, 22.76], [7.482, 1.813, 19.214], [0.516, 1.814, 18.956], [0.672, 6.306, 11.774], [4.755, 9.792, 13.47], [6.832, 8.095, 13.663], [9.471, 0.641, 15.015], [2.62, 8.35, 13.122], [0.316, 1.96, 12.572], [5.655, 5.994, 11.928], [5.077, 5.691, 15.177], [0.403, 2.497, 15.419], [9.34, 6.254, 14.664], [2.308, 4.155, 17.114], [2.24, 6.727, 15.336], [2.367, 1.627, 14.506]]}, "structure_after_r2SCAN": {"cell_angstrom": [10.5, 10.5, 28.0], "elements": "O Si O O O O O O O O O O O Si Si Si O O Si Si O O O O Si Si O Si Si O Si O Si O O O O Si O Si Si O O O Si O O O O O Si O O O O O O O Si O Si O Si O O Si Si Si Si O O O O Hf O O O Hf O O O Hf O O Hf O O Hf Hf O O Hf O O O O Hf O O O O Hf Hf O Hf O Hf Hf O Hf O O O Hf O O Hf O O Hf O O O Hf Hf O Hf O O O O Hf Hf O O Hf O O O O O Hf O O O Li O Li Sr O O Li Sr O Sr O Li Sr", "tags": "10011000111011110011001000001110011011000111110101101001111000011100110012112122211122112221111112212122222121121222112122112111221221122111222111111111111111", "positions_angstrom": [[8.35, 7.578, 12.365], [8.002, 7.991, 6.07], [7.133, 3.147, 7.441], [7.849, 6.534, 9.478], [0.45, 7.923, 12.219], [8.863, 3.274, 5.533], [6.727, 7.056, 5.683], [1.797, 2.548, 8.52], [1.214, 9.98, 13.881], [4.695, 4.219, 12.226], [2.694, 5.628, 11.129], [3.029, 1.208, 6.606], [9.529, 10.05, 12.17], [4.318, 8.085, 13.639], [0.657, 3.378, 12.039], [3.145, 4.744, 12.492], [7.755, 9.486, 5.408], [6.931, 1.698, 5.184], [5.162, 2.85, 13.031], [5.128, 0.036, 12.103], [6.109, 5.636, 7.816], [7.339, 0.576, 7.544], [0.325, 3.388, 10.404], [2.779, 5.827, 8.421], [5.842, 5.8, 6.229], [6.678, 1.872, 8.311], [9.803, 2.257, 7.989], [6.895, 0.259, 5.986], [4.462, 8.937, 9.501], [0.91, 7.526, 14.841], [1.356, 8.434, 13.571], [10.271, 7.116, 8.201], [10.006, 3.238, 6.67], [8.792, 1.841, 11.292], [4.466, 1.507, 12.36], [5.298, 10.439, 5.988], [5.074, 5.886, 10.051], [7.227, 1.776, 11.379], [10.113, 4.796, 7.116], [2.876, 5.554, 6.822], [8.895, 7.682, 8.859], [6.784, 2.148, 9.874], [10.483, 4.658, 12.661], [4.538, 9.94, 10.739], [9.463, 8.454, 11.733], [2.275, 3.384, 12.306], [8.03, 8.326, 7.654], [6.73, 2.811, 12.526], [1.516, 6.285, 6.237], [5.393, 7.113, 12.949], [10.071, 0.887, 11.481], [4.183, 9.732, 8.153], [6.711, 0.305, 11.829], [0.881, 2.665, 6.021], [4.234, 6.1, 6.098], [9.376, 8.584, 10.088], [4.808, 2.941, 14.558], [3.316, 7.858, 9.839], [3.45, 6.254, 9.844], [3.01, 3.944, 6.628], [10.464, 6.344, 6.777], [6.355, 4.455, 5.414], [4.367, 0.51, 7.191], [3.05, 5.444, 13.869], [0.287, 0.817, 10.017], [6.267, 6.568, 9.119], [2.219, 2.569, 6.94], [7.271, 3.165, 5.828], [0.388, 2.26, 9.243], [5.833, 8.125, 9.172], [9.401, 7.14, 5.771], [5.075, 1.674, 8.094], [7.808, 9.466, 18.643], [9.518, 9.619, 22.215], [4.273, 9.531, 18.74], [2.761, 1.411, 16.885], [6.018, 8.156, 20.821], [9.531, 5.377, 18.512], [2.518, 0.378, 20.635], [2.519, 2.904, 20.823], [7.768, 0.412, 22.59], [7.712, 7.91, 17.075], [4.3, 4.226, 18.765], [9.64, 6.705, 17.001], [7.767, 7.037, 21.111], [4.266, 5.663, 22.582], [6.019, 9.173, 16.919], [4.328, 2.756, 17.359], [2.518, 9.621, 22.216], [4.269, 8.471, 22.642], [9.516, 0.373, 20.632], [6.064, 0.062, 18.483], [6.081, 1.507, 17.048], [9.4, 4.006, 16.837], [9.313, 1.45, 17.011], [7.766, 6.753, 18.857], [7.752, 2.791, 17.473], [4.268, 0.413, 22.586], [2.518, 8.154, 20.824], [5.858, 6.672, 17.096], [6.019, 5.63, 20.63], [2.512, 5.335, 18.516], [4.268, 1.788, 21.116], [9.518, 2.899, 20.826], [6.018, 4.372, 22.212], [7.765, 3.223, 22.641], [4.266, 7.039, 21.113], [0.778, 2.788, 17.13], [7.767, 8.471, 22.638], [4.245, 8.07, 17.311], [4.266, 1.546, 18.971], [0.769, 3.22, 22.641], [7.783, 4.217, 18.868], [6.019, 9.622, 22.215], [9.52, 8.15, 20.823], [0.765, 5.661, 22.591], [9.492, 0.061, 18.492], [4.218, 6.779, 18.986], [9.521, 5.622, 20.63], [2.516, 0.13, 18.467], [2.512, 5.627, 20.632], [4.268, 3.222, 22.641], [0.736, 4.275, 18.643], [0.784, 8.029, 17.268], [0.767, 7.034, 21.116], [2.493, 6.679, 17.027], [6.02, 5.366, 18.58], [4.191, 7.736, 15.191], [0.768, 8.47, 22.643], [7.767, 5.664, 22.582], [9.551, 9.241, 16.739], [2.518, 4.371, 22.214], [7.767, 1.786, 21.116], [0.776, 6.796, 18.964], [6.088, 4.012, 16.922], [0.768, 1.785, 21.115], [6.018, 2.905, 20.821], [2.491, 9.214, 16.943], [7.626, 7.112, 15.212], [0.731, 9.478, 18.708], [6.02, 0.379, 20.634], [9.518, 4.37, 22.215], [0.766, 0.41, 22.587], [7.762, 1.498, 19.026], [0.809, 1.513, 18.81], [0.75, 6.119, 11.748], [4.878, 9.647, 13.407], [7.102, 7.779, 13.605], [9.731, 0.416, 14.882], [2.842, 8.1, 12.968], [0.405, 1.806, 12.516], [5.81, 5.788, 11.835], [5.477, 5.541, 15.063], [0.662, 2.307, 15.237], [9.603, 5.786, 14.761], [2.589, 3.914, 16.941], [2.501, 6.535, 15.198], [2.616, 1.365, 14.422]]}, "run_times": ["melt and quench of 2 cells with the learned potential PET-MAD, 64 runs (158 atoms): 2,682 to 5,552 s each on 4 vCPUs (AMD EPYC, Intel Xeon).", "r²SCAN relaxation, 128 runs (158 atoms): 75 to 1,528 s each on 16 vCPUs (AMD EPYC, Intel Xeon).", "HSE06 single point, 4 runs (158 atoms): 374 to 922 s each on 16 vCPUs (AMD EPYC, Intel Xeon)."]}